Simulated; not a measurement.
{"formula": "Ba2InSbS5", "space_group": "Cmc2_1", "property": "spin–orbit splittings at the band edges", "method": {"name": "r²SCAN with spin–orbit coupling", "program": "dft", "known_error": "In our tests on 11 semiconductors with no atom heavier than tellurium, r²SCAN's split-off energies were typically 5% under the measured ones (in Carrier and Wei, arXiv:cond-mat/0403409), while its gaps are usually too narrow, and its spin splittings have had only one test against measurement (Sakano et al., arXiv:1205.3005)."}, "notes": ["The bands, and so the gap, were made self-consistent with spin–orbit coupling, with no atom moved.", "Coordinates of k are in the reciprocal axes of the conventional cell.", "The remaining notes are on the crystal's structure and ground state.", "The gap in r²SCAN+rVV10 is typically 20 to 30% too narrow, by our tests."], "structure": {"cell": {"a": 4.148, "b": 18.252, "c": 12.728}, "sites": [["Ba", "4a", 0, 0.1127, 0], ["Ba", "4a", 0, 0.131, 0.3808], ["In", "4a", 0, 0.4413, 0.2404], ["Sb", "4a", 0, 0.2189, 0.6664], ["S", "4a", 0, 0.0419, 0.6339], ["S", "4a", 0, 0.2833, 0.0289], ["S", "4a", 0, 0.3131, 0.3197], ["S", "4a", 0, 0.3528, 0.6877], ["S", "4a", 0, 0.4959, 0.909]], "relaxed_in": "r²SCAN+rVV10", "starting_structure": "a calculated one from the Alexandria database"}, "values": {"r²SCAN_gap_without_the_coupling_eV": 1.5, "r²SCAN_gap_with_the_coupling_eV": 1.49, "valence_top_at": "near k = (0.28, 0.94, 0)", "conduction_bottom_at": "Γ", "valence_spin_splitting_meV": 1, "conduction_spin_splitting_meV": 0, "conduction_spin_splitting_coefficient_α_eV_Å": "under 0.05"}, "ground_state": {"method": "r²SCAN+rVV10", "program": "dft", "energy_above_hull_meV_per_atom": 10, "magnetic_order": "none"}, "notes_on_the_results": {"notes": ["Without the coupling, the conduction edge at Γ has three levels within 280 meV. With it, the second pair of levels there lies 135 meV higher than the first, and the third 255 meV higher. The closest fit to one threefold level has a split-off energy of under 1 meV. That doesn't count as a value, since the fit misses one of the levels by 19 meV.", "Without the coupling, the valence edge isn't a threefold level that lies clear of the other bands, so it gets no split-off energy.", "Spins at the valence edge: the band's two branches lie 1.4 meV apart. The edge is a valley away from the k-points at which time reversal makes them meet, so it has no linear coefficient.", "Spins at the conduction edge: the band's two branches lie within 1 meV of each other. Near Γ they have no splitting that is linear in k, or one with a coefficient under 0.05 eV Å. The fit gives about 0.047, which is too small to be resolved here."]}, "run_times": {"this_property": ["r²SCAN single point, 2 runs (18 atoms): 17 s (20 k-points) and 40 s (80 k-points) on 4 vCPUs (AMD EPYC).", "r²SCAN single point with band energies, 3 runs (18 atoms, 20 k-points): from 16 s (bands at 49 k-points) to 17 s (bands at 33 k-points) on 16 vCPUs (AMD EPYC), summing to 49 s.", "r²SCAN+SOC single point with band energies (18 atoms, 20 k-points, with a search for the band edges over many further k-points): 2.0 min on 16 vCPUs (AMD EPYC).", "Together these used 50 vCPU-minutes."]}}